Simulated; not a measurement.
{"formula": "AgCu2GeSe4", "space_group": "I-42m", "property": "electric field gradients and quadrupole couplings", "method": {"name": "r²SCAN", "program": "dft", "known_error": "In our tests on 74 crystals, 83 quadrupole couplings of various elements lay typically 10% from the measured ones, and within 25% four times in five, though small ones can be far off."}, "notes": ["The gradients are for atoms at rest. Vzz is the tensor's principal value of largest size. A coupling is the size of eQVzz/h, for the isotope's tabulated quadrupole moment Q (Stone, IAEA, INDC(NDS)-0833, 2021)."], "caution": "Some of these results are doubtful; see the notes after them.", "values": {"sites": {"Ag": {"Vzz_1e21_V_per_m2": 3.93, "asymmetry": 0.0}, "Cu": {"Vzz_1e21_V_per_m2": -0.43, "asymmetry": 0.0, "Vzz_axis": "along c", "isotope": "63Cu", "quadrupole_coupling_size_MHz": 2.29, "highest_NQR_line_MHz": 1.14}, "Ge": {"Vzz_1e21_V_per_m2": -0.69, "asymmetry": 0.0, "isotope": "73Ge", "quadrupole_coupling_size_MHz": 3.26, "highest_NQR_line_MHz": 0.544}, "Se": {"Vzz_1e21_V_per_m2": 27.5, "asymmetry": 0.05}}}, "structure": {"cell": {"a": 5.759, "c": 10.844}, "sites": [["Ag", "2a", 0, 0, 0], ["Cu", "4d", 0, 0.5, 0.25], ["Ge", "2b", 0, 0, 0.5], ["Se", "8i", 0.2343, 0.2343, 0.366]], "relaxed_in": "r²SCAN", "starting_structure": "a calculated one from the Alexandria database"}, "ground_state": {"method": "r²SCAN", "program": "dft", "energy_above_hull_meV_per_atom": 9, "magnetic_order": "none"}, "notes_on_the_results": {"notes": ["By Löwdin's projections, Cu's d orbitals hold 9.73 electrons, and dxy + dx²−y² − (dxz + dyz)/2 − dz² is −0.03, with z along the axis of Vzz. These counts move charge from anions to cations, so they compare only between sites with like neighbours, and to about 0.03 electron. A positive imbalance makes Vzz more positive, but uneven p orbitals, which aren't counted, often outweigh it.", "At Ag, Ge and Se, a coarser mesh of k-points may change the gradient by up to a quarter, or by 0.04 × 10²¹ V/m² where it is small."]}, "run_times": {"this_property": ["r²SCAN single point with electric field gradients (8 atoms, 2,304 k-points): 26 s on 16 vCPUs (AMD EPYC).", "r²SCAN single point with electric field gradients (8 atoms, 1,024 k-points): 41 s on 4 vCPUs (AMD EPYC).", "r²SCAN single point (8 atoms, 600 k-points): 48 s on 4 vCPUs (AMD EPYC).", "Together these used 13 vCPU-minutes."]}}